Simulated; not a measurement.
{"formula": "RbBaPO4", "space_group": "Pnma", "property": "relaxed structure and formation energy", "method": {"name": "r²SCAN", "program": "dft", "known_error": "On oxides and halides in our tests, it missed measured formation enthalpies by 0.07 eV per atom and volumes by 1% on average. Its competing phases and elements may have used any of our builds. Put on one zero, their energies agreed within 0.13 meV per atom in nine of ten, but about one magnetic run in fifty ended in another state."}, "notes": ["A learned potential took the relaxation's first steps, and DFT finished it. No distortion of lower symmetry was looked for, except any that an order of spins or orbitals brings, so the crystal may be unstable against one.", "The hull is built from a list of measured and predicted phases of these elements, in the same method. Most of those were relaxed by a learned potential and then loosely by DFT, which in a few left the potential's cell as it was.", "A label such as O1 counts that element's sites, in the structure's order.", "The formation energy is relative to bcc Rb, bcc Ba, black P (measured enthalpies usually start from red P or else from white P, which lies higher) and O₂ molecules.", "Our list of phases has no other structure of this formula, so none was compared.", "The gap in r²SCAN is typically 20 to 30% too narrow, by our tests."], "values": {"formation_energy_eV_per_atom": -2.884, "energy_above_hull_meV_per_atom": 0, "cohesive_energy_eV_per_atom": 5.39, "band_gap_eV": 5.98, "gap_is_direct": true, "least_direct_gap_eV": 5.98, "density_g_per_cm3": 4.66, "volume_Å3_per_atom": 16.17, "magnetic_order": "none", "dimensions_of_bonding": 3, "is_polar": false, "nearest_neighbours_Å": {"P–O": 1.55, "Ba–O": 2.74, "Rb–O": 2.9}, "neighbours": {"Rb": "11 O at 2.90 to 3.46 Å [2 more O at 4.13 Å]", "Ba": "9 O at 2.74 to 3.08 Å", "P": "4 O at 1.55 Å", "O1": "1 P at 1.55 Å, 3 Ba (1 at 2.80 and 2 at 3.08 Å) and 2 Rb at 2.96 and 3.46 Å", "O2": "1 P at 1.55 Å, 2 Ba at 2.74 and 2.91 Å and 3 Rb (2 at 2.90 and 1 at 3.17 Å)", "O3": "1 P at 1.55 Å, 2 Ba at 2.75 and 2.80 Å and 3 Rb (1 at 2.95, 1 at 3.08 and 1 at 3.17 Å)"}, "shortest_distances_of_other_pairs_Å": {"Rb–P": 3.32, "Ba–P": 3.36, "Rb–Ba": 3.81}, "lowest_mixture_of_other_formulas": [{"formula": "Ba3(PO4)2", "space_group": "R-3m", "share_of_atoms": 0.619, "formation_energy_eV_per_atom": -3.151, "structure_is_from": "the Materials Project"}, {"formula": "Rb3PO4", "space_group": "Pnma", "share_of_atoms": 0.381, "formation_energy_eV_per_atom": -2.357, "structure_is_from": "the Materials Project"}], "energy_above_that_mixture_meV_per_atom": -36}, "structure": {"cell": {"a": 7.832, "b": 5.734, "c": 10.082}, "sites": [["Rb", "4c", 0.1562, 0.25, 0.0872], ["Ba", "4c", 0.4946, 0.25, 0.8067], ["P", "4c", 0.2319, 0.25, 0.4158], ["O", "4c", 0.0342, 0.25, 0.4168], ["O", "4c", 0.2994, 0.25, 0.5606], ["O", "8d", 0.2042, 0.5285, 0.8436]], "relaxed_in": "r²SCAN", "before_relaxation": {"source": "a calculated one from the Materials Project", "space_group": "Pnma", "cell": {"a": 7.95, "b": 5.806, "c": 10.262}, "sites": [["Rb", "4c", 0.1563, 0.25, 0.0843], ["Ba", "4c", 0.4992, 0.25, 0.8083], ["P", "4c", 0.2297, 0.25, 0.4142], ["O", "4c", 0.0333, 0.25, 0.4185], ["O", "4c", 0.3003, 0.25, 0.5569], ["O", "8d", 0.209, 0.5289, 0.8415]]}}, "notes_on_the_results": {"notes": ["Through its 9 O, Ba shares faces with 2 Ba, edges with 2 Ba and 3 P, and corners with 2 Ba and 3 P. Through its 4 O, P shares edges with 3 Ba, and corners with 3 Ba. That count leaves out Rb.", "The relaxed crystal is itself among the listed phases, one from the Materials Project, and the Materials Project or the COD lists a sample in its space group.", "No moments survive from a start with parallel spins.", "The band gap is direct, at Γ."]}, "run_times": {"relaxation_and_ground_state": ["The learned potential PET-MAD, first guess at the structure, which DFT may not use (28 atoms): 11 s on 4 vCPUs (Intel Xeon).", "r²SCAN single point (28 atoms, 24 k-points, spin-polarised): 31 s on 4 vCPUs (AMD EPYC).", "r²SCAN single point (28 atoms, 90 k-points): 11 s on 16 vCPUs (AMD EPYC).", "r²SCAN relaxation (28 atoms, 24 k-points, 6 steps): 12 s on 16 vCPUs (AMD EPYC).", "r²SCAN single point with band energies, 2 runs (28 atoms, 24 k-points): 9 s (bands at 14 k-points) and 17 s (bands at 57 k-points) on 16 vCPUs (AMD EPYC).", "Together these used 16 vCPU-minutes."]}}